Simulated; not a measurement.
{"formula": "Ag3Au", "space_group": "Pm-3m", "property": "electric field gradients and quadrupole couplings", "method": {"name": "r²SCAN", "program": "dft", "known_error": "In our tests on 74 crystals, 83 quadrupole couplings of various elements lay typically 10% from the measured ones, and within 25% four times in five, though small ones can be far off."}, "notes": ["The gradients are for atoms at rest. Vzz is the tensor's principal value of largest size.", "Spin–orbit coupling is left out, which can move the gradients at and beside Au. In our tests it moved some heavy elements' by next to nothing, and Bi's in Bi₂Se₃ by over half."], "structure": {"cell": {"a": 4.107}, "sites": [["Ag", "3c", 0, 0.5, 0.5], ["Au", "1a", 0, 0, 0]], "relaxed_in": "r²SCAN", "starting_structure": "a calculated one from the Materials Project"}, "values": {"sites": {"Ag": {"Vzz_1e21_V_per_m2": 2.67, "asymmetry": 0.0, "Vzz_axis": "along ⟨100⟩"}, "Au": {"Vzz_1e21_V_per_m2": 0.0}}}, "ground_state": {"method": "r²SCAN", "program": "dft", "energy_above_hull_meV_per_atom": 0, "magnetic_order": "none"}, "notes_on_the_results": {"notes": ["Among the atoms of Ag, Vzz lies along 3 different directions.", "By Löwdin's projections, Ag's d orbitals hold 9.88 electrons, and dxy + dx²−y² − (dxz + dyz)/2 − dz² is 0.00, with z along the axis of Vzz. These counts move charge from anions to cations, so they compare only between sites with like neighbours, and to about 0.03 electron. A positive imbalance makes Vzz more positive, but uneven p orbitals, which aren't counted, often outweigh it."]}, "run_times": {"this_property": ["r²SCAN single point with electric field gradients, 2 runs (4 atoms): 13 s (5,488 k-points) and 24 s (13,718 k-points) on 4 vCPUs (AMD EPYC).", "r²SCAN single point (4 atoms, 3,456 k-points): 12 s on 4 vCPUs (AMD EPYC).", "Together these used 3.3 vCPU-minutes."]}}